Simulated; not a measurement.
{"formula": "TlPF6", "space_group": "R-3", "property": "effective masses", "method": {"name": "r²SCAN without spin–orbit coupling or phonons, as the bare bands' conductivity masses, averaged over each edge's carriers at 300 K", "program": "The DFT code and BoltzTraP2 26.3.1"}, "notes": ["A carrier's mass is the harmonic mean over directions.", "The distance to the next band is the least at one k-point, among the states within 0.1 eV of the edge.", "Spin–orbit coupling on its heavy atoms can change the masses markedly.", "Coordinates of k are in the reciprocal axes of the conventional cell.", "The remaining notes are on the crystal's structure and ground state.", "Without spin–orbit coupling, the gap in r²SCAN of a halide of Tl or Pb is typically about 10% too narrow.", "With spin–orbit coupling a gap in r²SCAN is usually too narrow, so it needn't be nearer the real one than the gap without."], "caution": "Some of these results are doubtful; see the notes after them.", "structure": {"cell": {"a": 7.329, "c": 7.423}, "sites": [["Tl", "3a", 0, 0, 0], ["P", "3b", 0, 0, 0.5], ["F", "18f", 0.0564, 0.2014, 0.6265]], "relaxed_in": "r²SCAN", "starting_structure": "a calculated one from the Alexandria database"}, "values": {"electron_mass_mₑ": 0.75, "electron_masses_by_direction_mₑ": {"in the ab plane": 0.72, "along c": 0.84}, "electron_density_of_states_mass_mₑ": 1.6, "effective_density_of_conduction_states_at_300_K_per_cm3": 5.1e+19, "conduction_bottom_at": "zone-boundary point k = (0.5, 0, 0.5)", "distance_to_the_next_conduction_band_eV": 1.62, "hole_mass_mₑ": 3.4, "hole_masses_by_direction_mₑ": {"in the ab plane": 7.0, "along c": 1.7}, "hole_density_of_states_mass_mₑ": 12, "effective_density_of_valence_states_at_300_K_per_cm3": 1.1e+21, "valence_top_at": "near k = (0.69, −0.45, 0.5)", "distance_to_the_next_valence_band_eV": 0.88}, "ground_state": {"method": "r²SCAN", "program": "dft", "energy_above_hull_meV_per_atom": 0, "magnetic_order": "none"}, "notes_on_the_results": {"on_the_method": {"known_error": "We have no test on bands as narrow as its holes', whose masses depend strongly on the functional, and whose real carriers often hop as small polarons."}}, "run_times": {"this_property": ["r²SCAN single point with band energies, 2 runs (8 atoms, 81 k-points): 4 s (bands at 1 k-point) and 8 s (bands at 96 k-points) on 4 vCPUs (Intel Xeon).", "r²SCAN single point with band energies, 4 runs (8 atoms, 81 k-points): from 9 s (bands at 264 k-points) to 13 s (bands at 280 k-points) on 16 vCPUs (Intel Xeon), summing to 43 s.", "BoltzTraP2, band interpolation and Boltzmann transport (8 atoms, 2 bands, 600 irreducible k-points): 7 s on 4 vCPUs (AMD EPYC).", "Together these used 13 vCPU-minutes."]}}